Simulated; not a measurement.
{"formula": "BaGe2O5", "space_group": "Cmce", "property": "dielectric response", "method": {"name": "r²SCAN perturbation theory, at 0 K", "program": "dft", "known_error": "In our tests against measurements, in r²SCAN, electronic permittivities of main-group and closed-shell compounds were typically 4% too high (65 crystals), and static ones under 20 were 4% off (85, mostly measured at room temperature)."}, "notes": ["The indices and the reflectance, at normal incidence, hold well below the gap and above the vibrations, and the polarisability is by Clausius and Mossotti's relation. A single permittivity is a mean over directions, and the single index and the reflectance follow from the mean electronic permittivity. The principal indices are listed lowest first, and the birefringence is their spread.", "Tensors have x along a and y in the plane of a and b, and a Born tensor is that of the atom at its site's listed position, with a row for each direction of the field. An element's sites are numbered in the structure's order.", "The listed frequencies are harmonic, at Γ and transverse, with each degenerate set given once. Stability away from Γ wasn't calculated.", "The remaining notes are on the crystal's structure and ground state.", "The measured crystal that matches it was made under high pressure, and may be only metastable at normal pressure.", "The gap in r²SCAN is typically 20 to 30% too narrow, by our tests."], "structure": {"cell": {"a": 5.546, "b": 9.874, "c": 14.358}, "sites": [["Ba", "8f", 0, 0.1627, 0.0807], ["Ge", "8f", 0, -0.0043, 0.3591], ["Ge", "8f", 0, 0.1723, 0.8176], ["O", "8e", 0.25, 0.2535, 0.25], ["O", "8f", 0, -0.0057, 0.2386], ["O", "8f", 0, 0.1674, 0.3989], ["O", "16g", 0.2437, 0.0905, 0.9063]], "relaxed_in": "r²SCAN", "starting_structure": "a measured one from the Crystallography Open Database"}, "values": {"static_permittivity": 13.5, "electronic_permittivity": 3.77, "ionic_permittivity": 9.69, "refractive_index": 1.94, "principal_refractive_indices": [1.887, 1.962, 1.974], "birefringence": 0.088, "reflectance_below_the_gap": 0.102, "electronic_polarisability_Å3_per_formula_unit": 11.3, "static_permittivity_tensor": [[14.9, 0, 0], [0, 11.1, 0], [0, 0, 14.3]], "electronic_permittivity_tensor": [[3.9, 0, 0], [0, 3.85, 0], [0, 0, 3.56]], "born_charges_e": [{"site": "Ba", "mean": 2.86, "tensor": [[2.79, 0, 0], [0, 2.85, 0.04], [0, 0.01, 2.95]]}, {"site": "Ge1", "mean": 3.31, "tensor": [[3.56, 0, 0], [0, 3.61, 0.24], [0, -0.02, 2.77]]}, {"site": "Ge2", "mean": 3.98, "tensor": [[4.55, 0, 0], [0, 4.06, 0.14], [0, 0.1, 3.35]]}, {"site": "O1", "mean": -1.98, "tensor": [[-2.47, 0, 0.43], [0, -1.6, 0], [0.36, 0, -1.86]]}, {"site": "O2", "mean": -1.78, "tensor": [[-1.42, 0, 0], [0, -1.83, -0.24], [0, -0.23, -2.1]]}, {"site": "O3", "mean": -2.14, "tensor": [[-1.9, 0, 0], [0, -2.95, 0.11], [0, 0.12, -1.57]]}, {"site": "O4", "mean": -2.13, "tensor": [[-2.56, 0.43, 0.03], [0.39, -2.07, 0.05], [-0.02, 0.02, -1.77]]}], "infrared_active_frequencies_cm-1": [73, 96, 109, 124, 142, 153, 167, 184, 215, 234, 240, 248, 259, 285, 300, 309, 335, 356, 393, 404, 415, 418, 454, 482, 530, 547, 594, 601, 618, 625, 640, 709, 729, 758, 808, 849], "permittivity_that_each_adds": [0.08, 2.58, 0.0, 0.51, 0.59, 0.01, 0.05, 0.1, 1.59, 0.02, 0.01, 0.0, 0.39, 0.2, 0.02, 0.16, 0.87, 0.69, 0.24, 0.04, 0.01, 0.03, 0.35, 0.35, 0.01, 0.01, 0.09, 0.14, 0.0, 0.18, 0.23, 0.0, 0.0, 0.0, 0.01, 0.09], "other_optical_frequencies_cm-1": [46, 48, 76, 83, 91, 94, 99, 107, 126, 148, 154, 162, 178, 183, 187, 209, 225, 232, 235, 240, 240, 246, 288, 289, 293, 296, 309, 310, 327, 340, 362, 372, 385, 385, 389, 389, 418, 430, 434, 482, 504, 504, 533, 537, 559, 595, 601, 607, 607, 618, 623, 639, 711, 727, 760, 808, 890], "highest_polar_longitudinal_frequency_cm-1": 890}, "ground_state": {"method": "r²SCAN", "program": "dft", "energy_above_hull_meV_per_atom": 29, "magnetic_order": "none"}, "notes_on_the_results": {"notes": ["Of the 9.69 that the ions add to the mean permittivity, 2.58 comes from the vibration at 96 cm⁻¹ (kinetic energy 62% Ba, 21% Ge and 17% O), 1.59 from that at 215 cm⁻¹ (78% O and 22% Ge) and 0.87 from that at 335 cm⁻¹ (79% O and 20% Ge). The polar vibrations' mean frequency, weighted by what each adds and taken over inverse squares, is 152 cm⁻¹.", "The lowest optical vibration's kinetic energy is 46% Ge, 31% Ba and 23% O, and the highest one's 86% O and 14% Ge.", "The structure's symmetry forbids piezoelectricity."]}, "run_times": {"this_property": ["r²SCAN DFPT Γ-point phonons, permittivity and Born charges with their ground state (32 atoms, 50 k-points, 72-point k-mesh for the field's response in a reduced basis): 15 min on 16 vCPUs (AMD EPYC)."]}}